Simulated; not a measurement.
{"formula": "NaO2", "space_group": "Pbca", "property": "band gap", "method": {"name": "HSE06, without phonons or spin–orbit coupling", "program": "dft", "known_error": "We have no test on such magnets, and in our tests on 44 magnetic insulators of 3d metals HSE06 missed the measured gap by 0.7 eV on average."}, "notes": ["Whether the gap is direct is left open, since the calculated cell is nearly 2 copies of a smaller one, whose bands it folds together.", "The remaining notes are on the crystal's structure and ground state.", "The crystal's structure is within 0.1 Å of space group Cmce.", "r²SCAN can choose the wrong magnetic order, or give one to a crystal that really has none."], "caution": "The crystal's structure or ground state is in some doubt; see the notes after the results.", "structure": {"cell": {"a": 4.826, "b": 5.623, "c": 5.623}, "sites": [["Na", "4a", 0, 0, 0], ["O", "8c", 0.0039, 0.0858, 0.4177]], "relaxed_in": "r²SCAN", "starting_structure": "a calculated one from the Materials Project"}, "values": {"band_gap_eV": 2.11, "gap_type": null, "least_direct_gap_eV": null, "sizes_of_the_largest_moments_within_atomic_spheres_μB": {"O": 0.32}}, "ground_state": {"method": "r²SCAN", "program": "dft", "energy_above_hull_meV_per_atom": 0, "band_gap_eV": 0.21, "magnetic_order": "ferromagnetic", "kind_of_order_is_decided_in_this_method": false}, "notes_on_the_results": {"notes": ["The remaining notes are on the crystal's structure and ground state.", "The crystal's relaxation moved far from the starting structure.", "The crystal's relaxation began in space group Pa-3 with 12 atoms in the primitive cell, and didn't keep that symmetry.", "The magnetic order is undecided, since an order that lay near or below parallel spins in rougher runs has no final run on this structure.", "The gap depends on the magnetic order: on the k-points of the final runs in r²SCAN, an order with opposed spins at +3.5 meV per O has a gap about 0.4 eV wider than the given order's."]}, "run_times": {"this_property": ["HSE06 single point with band energies, 2 runs (12 atoms, 54 k-points, spin-polarised): 55 s (bands at 4 k-points) and 56 s (bands at 7 k-points) on 16 vCPUs (AMD EPYC)."]}}